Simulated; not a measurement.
{"formula": "La2AgAl", "space_group": "Pmm2", "property": "orbital make-up of the electronic states", "method": {"name": "r²SCAN, with Löwdin's projections of the states", "program": "our DFT code", "known_error": "In our tests on 61 crystals, our DFT code and VASP agreed within 0.05 eV on a centre and 1 point on a share nine times in ten, but another choice of orbitals often changes a share by 10 to 60% of itself, and typically moves a centre by 0.1 eV, or by 0.3 for an early metal's d and 0.7 for a metal's p."}, "notes": ["Our DFT code projects the states on free atoms' orbitals, made orthogonal by Löwdin's method, and our own script averages over energy, so counts and shares are approximate.", "A shell's centre is the mean energy of the middle 80% of its filled states, over all its element's atoms, and its marks are the means around their 10% and 90% points. Its count includes its share of the bonds, so a formally empty shell has one too.", "Energies are from the Fermi level, and states are counted down to −12 eV, or −17 for La 5d and Al 3p. A shell may have gaps between its marks, so its centre is a mean and needn't be a level. Weight in a distant band can pull a mark far out, and the centre too.", "Densities of states are of both spins, and are converged to about 5%, except beside narrow peaks and in dips. Those at the Fermi level are averaged over about 0.1 eV, so beside a steep edge they take in its tail.", "The rest of the states lies in shells that aren't named, such as most elements' outer s, or in no orbital, as between the atoms. Most metals' empty p shells aren't projected on, so their neighbours' counts and shares take in part of that weight.", "The d shell of La is wide enough to take in part of the neighbours' states, so its weight in the filled states and at the Fermi level can be too high.", "The f shell of La is empty in the free atom, so its count is mixed in from other states, and its weight in the filled states and at the Fermi level depends much on the projection."], "caution": "The crystal's structure or ground state is in some doubt; see the notes after the results.", "values": {"filled_shells": {"La 5d": {"electrons_per_atom": 2.3, "centre_eV": -1.77, "lower_mark_eV": -4.9, "upper_mark_eV": -0.3}, "La 4f": {"electrons_per_atom": 0.2, "centre_eV": -1.13, "lower_mark_eV": -4.3, "upper_mark_eV": -0.2}, "Ag 4d": {"electrons_per_atom": 9.7, "centre_eV": -5.01, "lower_mark_eV": -5.3, "upper_mark_eV": -4.6}, "Al 3p": {"electrons_per_atom": 2.1, "centre_eV": -1.54, "lower_mark_eV": -3.8, "upper_mark_eV": -0.4}}, "states_at_the_fermi_level_per_eV_per_atom": 0.8, "mean_states_per_eV_per_atom_in_ranges_from_the_fermi_level": {"−1.5 to 0 eV": 0.78, "−0.3 to 0 eV": 0.69, "0 to 0.3 eV": 0.94, "0 to 1.5 eV": 1.01}, "shares_at_the_fermi_level_percent": {"La 5d": 61, "Al 3p": 16, "La 4f": 8, "Ag 4d": 3, "the rest": 12}, "states_at_the_fermi_level_per_eV_per_atom_of_its_element": {"La 5d": 0.98, "La 4f": 0.13, "Ag 4d": 0.087, "Al 3p": 0.52}}, "structure": {"cell": {"a": 3.76, "b": 5.061, "c": 5.606}, "sites": [["La", "1a", 0, 0, 0], ["La", "1b", 0, 0.5, 0.3823], ["Ag", "1c", 0.5, 0, 0.5422], ["Al", "1d", 0.5, 0.5, 0.8592]], "relaxed_in": "r²SCAN", "starting_structure": "a calculated one from the Alexandria database"}, "ground_state": {"method": "r²SCAN", "program": "our DFT code", "energy_above_hull_meV_per_atom": 47, "magnetic_order": "none"}, "notes_on_the_results": {"notes": ["Within 1.5 eV of the Fermi level the density of states, per eV and atom and averaged over about 0.1 eV, is highest (1.70) at the upper end of that range. Within 1.5 eV of the Fermi level it is lowest (0.55) at +0.45 eV.", "The remaining notes are on the crystal's structure and ground state.", "Another structure of this formula, one from Alexandria in space group P4/mmm, lies 14 meV per atom below the crystal."]}, "run_times": {"this_property": ["Our DFT code, r²SCAN single point with density of states (4 atoms, 490 k-points, 2,808-point k-mesh for the density of states): 2.3 min on 4 vCPUs (Intel Xeon)."]}}